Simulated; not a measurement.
{"formula": "CsBa2Ta3O10", "space_group": "P4/mmm", "property": "point defect", "of": {"defect": "interstitial O"}, "method": {"name": "r²SCAN supercell at one k-point, searched from several starting structures in PBEsol, corrected for its size, and set against HSE06's band edges", "program": "VASP 6.6.1, with our DFT code for the band edges and the permittivity, and pydefect 0.10.1 for the correction"}, "notes": ["Charges from +2 to −2 were calculated, in a supercell of 128 atoms whose images lie 11.2 Å apart. There, at one mean-value k-point, away from Γ, VASP relaxed 18 defect structures with PBEsol, and then, with r²SCAN, the best at each charge that the defect held. A relaxation stops, often at its first step in the second functional, once it is predicted to gain under 4 meV more in the first or 8 meV in the second, and that gain is counted. One that runs out of steps may have up to 50 meV left. The size correction (after Kumagai and Oba) uses a static permittivity of 15 to 35 by axis.", "The remaining notes are on the crystal's structure and ground state.", "The gap in r²SCAN is typically 20 to 30% too narrow, by our tests."], "caution": "Some of these results are doubtful; see the notes after them.", "structure": {"cell": {"a": 3.963, "c": 15.901}, "sites": [["Cs", "1a", 0, 0, 0], ["Ba", "2g", 0, 0, 0.3566], ["Ta", "1d", 0.5, 0.5, 0.5], ["Ta", "2h", 0.5, 0.5, 0.2109], ["O", "2e", 0, 0.5, 0.5], ["O", "2h", 0.5, 0.5, 0.1001], ["O", "2h", 0.5, 0.5, 0.376], ["O", "4i", 0, 0.5, 0.2357]], "relaxed_in": "r²SCAN", "starting_structure": "a calculated one, made by putting other elements into a structure from the Materials Project or the Crystallography Open Database and relaxing it with the learned potential PET-OMat"}, "values": {"host_band_gap_eV": 3.38, "stable_charges": [2, 1, 0, -2], "transition_levels": [{"charges": "+2/+1", "above_valence_band_eV": 0.68, "below_conduction_band_eV": 2.7}, {"charges": "+1/0", "above_valence_band_eV": 1.46, "below_conduction_band_eV": 1.92}, {"charges": "0/-2", "above_valence_band_eV": 2.9, "below_conduction_band_eV": 0.48}], "formation_energy_with_fermi_level_at_valence_band_top_eV": {"+2": -0.27, "+1": 0.41, "0": 1.88, "-1": 5.29, "-2": 7.67}, "formation_energy_with_fermi_level_in_mid_gap_eV": 1.88, "growth_for_these_energies": {"favours_the_defect": "most", "chemical_potentials_from_elements_at_0_K_eV": {"O": -1.1}, "in_equilibrium_with": ["O₂ gas at 1000 K and 1 bar"]}, "opposite_growth": {"chemical_potentials_from_elements_at_0_K_eV": {"O": -4.6}, "in_equilibrium_with": ["elemental Ta", "solid Ba₅Ta₄O₁₅ from the Materials Project", "solid Cs₂BaTa₂O₇ from Alexandria"], "adds_to_formation_energy_eV": 3.5}, "unpaired_electrons": {"+2": 2, "+1": 1, "0": 0, "-2": 0}, "capture_of_a_carrier": {"charge_before": 1, "captures": "electron", "zero_phonon_line_eV": 1.92, "relaxation_energy_eV": 1.62, "mean_phonon_energy_meV": 58, "huang_rhys_factor": 27.7, "classical_barrier_to_nonradiative_capture_eV": 0.01, "emission_peak_if_radiative_eV": null, "emission_width_at_300_K_eV": null}}, "ground_state": {"method": "r²SCAN", "program": "our DFT code", "energy_above_hull_meV_per_atom": 0, "magnetic_order": "none"}, "notes_on_the_results": {"notes": ["Aligned by the mean electrostatic potential, HSE06's valence-band top lies 0.73 eV below r²SCAN's, and its conduction-band bottom 0.22 eV above r²SCAN's, whose gap is 2.43 eV with the supercell's settings. These values leave out spin–orbit coupling, which hardly changes the ground state's gap. Unless it is said below, a deep level stays put while those edges move, so its depth changes by that edge's shift.", "The level (0/−2) takes more than one electron at once (negative U), and there the charge −1 lies 0.52 eV higher.", "At a charge of −2, it has 2 Ta at 2.02 Å, 1 O at 2.29 Å and 2 Cs at 2.91 Å. At a charge of 0, it has 1 O at 1.50 Å, and one O atom has moved 0.7 Å away from it. At a charge of +1, with one unpaired electron and 95% of the atoms' spin on two O, it has 1 O at 1.35 Å. At a charge of +2, with two unpaired electrons and 89% of the atoms' spin on two O, it has 1 O at 1.25 Å.", "From its element at 0 K, whatever else that would form, it costs 1.10 eV less.", "At a charge of +1 the defect can capture an electron from the conduction-band bottom, which frees 1.92 eV. The atoms then move, by 4.3 amu^½ Å in mass-weighted distance, and give 1.62 eV to phonons, so the emission peaks at 0.30 eV. Of that relaxation, 0.30 eV is the correction for the cell's size, mostly for the ions' polarisation beyond it. The motion and its forces are only those within the cell. By the forces that set off that motion, the phonons' mean energy is 58 meV, and so the Huang–Rhys factor is 28. That makes the band 0.72 eV wide at half its height in the cold, and 0.80 eV at 300 K. The two states' parabolas cross 0.01 eV up, which is the classical barrier to capture without light. Any error in HSE06's gap passes into these energies. Stiff modes rule the phonons' mean energy, so the Huang–Rhys factor is a lower bound. By these energies so much of what the capture frees goes to phonons that it would hardly give light, so its peak and width are only for information. In our tests in GaN, this method's emission peaks were 0.15 to 0.9 eV too low.", "O₂ is taken as no richer than at 1000 K and 1 bar, and all else is at 0 K. With the Fermi level less than 0.13 eV above the valence-band top its energy is below zero, so it would form until it had pushed the Fermi level back.", "The level (+2/+1) lies inside r²SCAN's own valence band, and would leave the gap if it moved with that edge to HSE06's. Each charge's spin was chosen at a k-point that splits degenerate levels, and in PBEsol unless another came close there, so a higher one may be the true one. Only its likeliest places were calculated, so a lower one may have been missed. Only the nearest neighbours are listed, so longer bonds may be left out. In such a compound of Ta, HSE06's gap may be too wide as well as too narrow, and the levels' depths err with it. The edges' error also passes into the formation energies of charged states, and of those with a shallow or localised carrier."], "on_the_method": {"known_error": "This sort of defect wasn't checked systematically, but donors' levels deeper than 0.1 eV were 0.4 eV from measured ones on average, and anion vacancies' 0.6 eV; formation energies were 0.5 eV off for Schottky and Frenkel pairs, nearly all in halides, and a like calculation of neutral oxygen vacancies was 0.8 eV off."}}, "run_times": {"this_property": ["Our DFT code, HSE06 single point with band energies (16 atoms, 36 k-points, bands at 3 k-points): 77 s on 16 vCPUs (Intel Xeon).", "Our DFT code, r²SCAN single point with band energies (16 atoms, 98 k-points, bands at 4 k-points): 19 s on 4 vCPUs (Intel Xeon).", "Our DFT code, r²SCAN DFPT Γ-point phonons, permittivity and Born charges with their ground state (16 atoms, 64 k-points, further k-points of its own for the field's response): 50 s on 16 vCPUs (Intel Xeon).", "pydefect, finite-size charge corrections, 18 runs: 2 to 4 s each on 4 vCPUs, summing to 48 s.", "Its runs, timed or not, include those on the perfect crystal, and any on an element, but not those behind its hull of competing phases."]}}